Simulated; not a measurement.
{"formula": "YCoF5", "space_group": "C2/c", "property": "refractive index and optical absorption", "method": {"name": "r²SCAN+U by independent particles, moved to HSE06's gap, without excitons, local fields, phonons or spin–orbit coupling", "program": "dft", "known_error": "We have no test on magnets, and in our tests on 54 other crystals with direct gaps over 1.2 eV, it missed the refractive index measured below the gap by 3% on average."}, "notes": ["In a magnet one shift for all transitions is crude, and those within an ion's own shell, which colour many such crystals, are missing.", "The onsets share the error of HSE06's gap. In our tests on 44 magnetic insulators of 3d metals, HSE06 missed the measured gap, mostly an edge of absorption, by 0.7 eV on average, and was usually too wide.", "Coordinates of k are in the reciprocal axes of the conventional cell.", "The remaining notes are on the crystal's structure and ground state.", "In our tests on five chlorides and bromides, the gap in r²SCAN with a U was up to 1.5 eV too narrow. We have tested no fluoride, whose gap may be several eV too narrow.", "r²SCAN+U can choose the wrong magnetic order, or give one to a crystal that really has none."], "caution": "Some of these results are doubtful; see the notes after them.", "values": {"refractive_index_at_long_wavelengths": 1.47, "electronic_permittivity": 2.17, "refractive_index_at_589_nm": 1.48, "refractive_index_at_589_nm_by_polarisation": {"along b": 1.47, "along c": 1.47, "perpendicular to the bc plane": 1.5}, "birefringence_at_long_wavelengths": 0.02, "birefringence_at_589_nm": 0.021, "abbe_number": 80, "onset_of_direct_absorption_at_1_per_μm_eV": 6.59, "onset_above_band_gap_eV": 1.45, "onset_of_direct_absorption_at_10_per_μm_eV": 7.29, "direct_absorption_at_589_nm_per_μm": 0, "efficiency_of_an_ideal_solar_cell_0.5_μm_thick_by_direct_absorption_percent": 0.0}, "structure": {"cell": {"a": 8.975, "b": 6.667, "c": 7.509, "beta": 114.11}, "sites": [["Y", "4e", 0, 0.4467, 0.25], ["Co", "4a", 0, 0, 0], ["F", "4e", 0, 0.1119, 0.25], ["F", "8f", 0.0101, 0.3136, 0.9653], ["F", "8f", 0.2403, 0.0274, 0.6264]], "relaxed_in": "r²SCAN+U (U = 2.3 eV on Co)", "starting_structure": "a calculated one from the Alexandria database"}, "ground_state": {"method": "r²SCAN+U", "program": "dft", "energy_above_hull_meV_per_atom": 67, "magnetic_order": "antiferromagnetic"}, "notes_on_the_results": {"notes": ["Every transition is moved up by 1.16 eV, which makes the least direct gap 5.16 eV, as in HSE06. The band gap in HSE06 is 5.13 eV, and without phonons nothing is absorbed between the two.", "The transition across r²SCAN+U's least direct gap, at the zone-boundary point k = (0.5, 0.5, 0), is forbidden or nearly so: its Kane energy 2|p|²/m is under 0.01 eV. No transition at that point up to 3.0 eV higher has a mean Kane energy of 1 eV.", "Direct absorption that is under 1 per μm, but can still matter in a thick piece, begins at the least direct gap of 5.16 eV.", "Some polarisation reaches 1 per μm at 6.56 eV, but from 6.69 to 7.24 eV none does, and only at 7.31 eV do they all. The first polarisation lies nearly perpendicular to the ab plane and the last along b, 90° apart. In between, the strongest absorption falls back to 0.06 per μm, at 6.92 eV.", "Up to 12 eV, the mean ε₂, smoothed by 0.1 eV, has peaks of 0.23 at 7.3 eV, 0.64 at 8.1 eV and 2.7 at 10.8 eV.", "A weaker band lies below the main absorption, and the onset at 1 per μm may be either's."]}, "run_times": {"this_property": ["HSE06 single point with band energies (14 atoms, 30 k-points, bands at 6 k-points, spin-polarised): 53 s on 16 vCPUs (AMD EPYC).", "r²SCAN+U single point with independent-particle optics (14 atoms, 192 k-points, 127 bands, k·p interpolation between the k-points, spin-polarised): 79 s on 16 vCPUs (AMD EPYC).", "r²SCAN+U single point with independent-particle optics (14 atoms, 192 k-points, 1 k-point for the optics, 46 empty bands, spin-polarised): 79 s on 16 vCPUs (AMD EPYC).", "Together these used 56 vCPU-minutes."]}}